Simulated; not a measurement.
{"formula": "Cu2WS4", "space_group": "I-42m", "property": "point defect", "of": {"defect": "P on S's site"}, "method": {"name": "HSE06 supercell at one k-point, with the atoms held where r²SCAN+rVV10 left them after a search in PBEsol, and corrected for its size", "program": "VASP 6.6.1, with our DFT code for the band gap and the permittivities, and pydefect 0.10.1 for the correction"}, "notes": ["Charges from +1 to −1 were calculated, in a supercell of 56 atoms whose images lie 10.8 Å apart. There, at one mean-value k-point, away from Γ, VASP relaxed nine defect structures with PBEsol, and then, with r²SCAN+rVV10, the best at each charge that the defect held. A relaxation stops, often at its first step in the second functional, once it is predicted to gain under 4 meV more in the first or 8 meV in the second, and that gain is counted. One that runs out of steps may have up to 50 meV left. The size correction (after Kumagai and Oba) uses a static permittivity of 5.0 to 7.5 by axis.", "Only the nearest neighbours are listed, so longer bonds may be left out.", "The remaining notes are on the crystal's structure and ground state.", "r²SCAN+rVV10 puts Cu's and Ag's filled d levels too high, so such a compound's gap is typically 0.6 to 1.1 eV too narrow, and can close."], "values": {"host_band_gap_eV": 2.33, "stable_charges": [0, -1], "transition_levels": [{"charges": "0/-1", "above_valence_band_eV": 1.13, "below_conduction_band_eV": 1.2}]}, "structure": {"cell": {"a": 5.393, "c": 10.119}, "sites": [["Cu", "4c", 0, 0.5, 0], ["W", "2a", 0, 0, 0], ["S", "8i", 0.239, 0.239, 0.1274]], "relaxed_in": "r²SCAN+rVV10", "starting_structure": "a measured one from the Crystallography Open Database"}, "ground_state": {"method": "r²SCAN+rVV10", "program": "our DFT code", "energy_above_hull_meV_per_atom": 39, "magnetic_order": "none"}, "repeats": [{"of": "the study of a defect in HSE06", "report": ["Our DFT code repeated one HSE06 run for each charge that counts, on the structure that was picked from VASP's runs, with its own PAW files. Counting from the valence-band top, it has (0/−1) at 1.12 eV (1.13 eV). VASP's values are in brackets. The gap, the step from the supercell's k-point to the true valence-band top and the permittivity weren't repeated. Our DFT code's orbitals weren't examined, so VASP's runs decide which states count.", "VASP finds no donor level, and the states that our DFT code repeated give none."], "run_times": {"this_calculation": ["Our DFT code, HSE06 single point, 4 runs (56 atoms, 1 k-point): from 60 s (charged cell) to 1.9 min (spin-polarised) on 16 vCPUs (AMD EPYC), summing to 5.1 min.", "pydefect, finite-size charge corrections, 2 runs: 2 s each on 4 vCPUs (AMD EPYC).", "Our DFT code, r²SCAN+rVV10 single point with band energies (7 atoms, 147 k-points, bands at 26 k-points): 9 s on 4 vCPUs (AMD EPYC).", "Together these used 83 vCPU-minutes."]}}], "notes_on_the_results": {"notes": ["VASP then ran HSE06 on three of the defect's structures and on the perfect cell, with the atoms held. Those are the states that were stable in r²SCAN or might become so, and the hybrid hasn't tested any other charge. The valence-band top is the perfect cell's highest level, moved by r²SCAN's step from its k-point to the true top, and the gap of 2.3 eV is HSE06's by our DFT code. These values leave out spin–orbit coupling, which narrows the ground state's gap by 0.02 eV.", "As the Fermi level rises through the gap, the defect's charge goes from 0 to −1. (0/−1) lies 1.13 eV above the valence-band top and 1.20 eV below the conduction-band bottom. No positive state was found to be stable in the gap (though the crossing (+1/0) lies only 0.05 eV inside the valence band).", "Counting from the valence-band top, the study from r²SCAN+rVV10's energies, in the same gap, has (+1/0) at 0.26 eV; (0/−1) at 1.22 eV.", "At a charge of −1, it has 1 W at 2.25 Å and 2 Cu at 2.31 Å, where S had 1 W at 2.23 Å and 2 Cu at 2.30 Å. At a charge of 0, with one unpaired electron and 31% of the atoms' spin on one P, it has 2 Cu at 2.27 Å and 1 W at 2.29 Å, where S had 1 W at 2.23 Å and 2 Cu at 2.30 Å."], "on_the_method": {"known_error": "Only two deep acceptors' levels were checked, which were 0.06 and 0.13 eV deeper than measured."}}, "run_times": {"this_property": ["Our DFT code, r²SCAN single point, 2 runs (7 atoms): 7 s (75 k-points) and 10 s (245 k-points) on 4 vCPUs (AMD EPYC).", "Our DFT code, r²SCAN single point with band energies, 3 runs (7 atoms, 75 k-points): from 9 s (bands at 12 k-points) to 14 s (bands at 63 k-points) on 4 vCPUs (AMD EPYC), summing to 34 s.", "Our DFT code, HSE06 single point with band energies (7 atoms, 75 k-points, bands at 5 k-points): 45 s on 16 vCPUs (AMD EPYC).", "Our DFT code, r²SCAN single point with band energies (7 atoms, 147 k-points, bands at 4 k-points): 9 s on 4 vCPUs (AMD EPYC).", "Our DFT code, r²SCAN DFPT Γ-point phonons, permittivity and Born charges with their ground state (7 atoms, 5×5×5 k-mesh, further k-points of its own for the field's response): 22 s on 16 vCPUs (AMD EPYC).", "pydefect, finite-size charge corrections, 15 runs: 2 to 3 s each on 4 vCPUs (AMD EPYC), summing to 31 s.", "Its runs, timed or not, include those on the perfect crystal, and the semilocal search for the defect's structures."]}}